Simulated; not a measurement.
{"formula": "Sr3MgGe2O8", "space_group": "P-3m1", "property": "band gap", "method": {"name": "HSE06, without phonons or spin–orbit coupling, but for the values that name the coupling", "program": "dft", "known_error": "In our tests on crystals other than halides to which it gave 4 to 6 eV, HSE06 missed 14 measured band gaps by 0.4 eV on average, nearly always too narrow, and 28 edges of absorption by as much, either way."}, "caution": "The crystal's structure or ground state is in some doubt; see the notes after the results.", "values": {"band_gap_eV": 5.65, "gap_type": "direct", "valence_top_at": "Γ", "conduction_bottom_at": "Γ", "least_direct_gap_eV": 5.65, "band_gap_with_spin_orbit_eV": 5.65}, "structure": {"cell": {"a": 5.572, "c": 7.047}, "sites": [["Sr", "1a", 0, 0, 0], ["Sr", "2d", "1/3", "2/3", 0.354], ["Mg", "1b", 0, 0, 0.5], ["Ge", "2d", "1/3", "2/3", 0.7865], ["O", "2d", "1/3", "2/3", 0.0288], ["O", "6i", 0.1674, 0.8326, 0.6825]], "relaxed_in": "r²SCAN", "starting_structure": "a calculated one from the Alexandria database"}, "ground_state": {"method": "r²SCAN", "program": "dft", "energy_above_hull_meV_per_atom": 19, "band_gap_eV": 4.65, "magnetic_order": "none"}, "notes_on_the_results": {"notes": ["Spin–orbit coupling doesn't change the gap in r²SCAN on this structure, and so is taken not to change HSE06's.", "The remaining notes are on the crystal's structure and ground state.", "Another structure of this formula, one built by analogy with a form of Sr₃MgSi₂O₈, in space group C2/c, lies 19 meV per atom below the crystal."]}, "run_times": {"this_property": ["HSE06 single point with band energies (14 atoms, 36 k-points, bands at 3 k-points): 20 s on 16 vCPUs (AMD EPYC).", "r²SCAN+SOC single point with band energies (14 atoms, 4×4×4 k-mesh, with a search for the band edges over many further k-points): 11 s on 16 vCPUs (AMD EPYC).", "Together these used 8.3 vCPU-minutes.", "Of these, the runs added for a study of the band edges with spin–orbit coupling (methods run: r²SCAN+SOC) used 2.9 vCPU-minutes.", "A calculation may also rest on runs that weren't added for it."]}}